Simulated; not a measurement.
{"formula": "TeSeO4", "space_group": "Cc", "property": "point defect", "of": {"defect": "Nb on Te's site"}, "method": {"name": "HSE06 supercell at one k-point, with the atoms held where r²SCAN left them after a search in PBEsol, and corrected for its size", "program": "VASP 6.6.1, with our DFT code for the band gap and the permittivities, and pydefect 0.10.1 for the correction", "known_error": "Twenty donors' levels were 0.13 eV from measured ones on average, but the eight deeper than 0.1 eV were 0.3 off and the worst 1.2."}, "notes": ["Where Nb has a partly filled d or f shell, its levels are less sure, since its structures and spins are r²SCAN's, and a hybrid too can misplace such a shell.", "Only the nearest neighbours are listed, so longer bonds may be left out.", "The remaining notes are on the crystal's structure and ground state.", "The gap in r²SCAN is typically 20 to 30% too narrow, by our tests.", "With spin–orbit coupling a gap in r²SCAN is usually too narrow, so it needn't be nearer the real one than the gap without."], "caution": "Some of these results are doubtful; see the notes after them.", "values": {"host_band_gap_eV": 4.19, "stable_charges": [1, -3], "further_charges_may_be_stable": true, "transition_levels": [{"charges": "+1/-3", "above_valence_band_eV": 2.74, "below_conduction_band_eV": 1.45}]}, "structure": {"cell": {"a": 8.078, "b": 12.558, "c": 4.462, "beta": 123.4}, "sites": [["Te", "4a", 0, 0.1107, 0], ["Se", "4a", 0.0014, 0.3777, 0.2583], ["O", "4a", 0.1881, 0.3902, 0.1809], ["O", "4a", 0.3146, 0.1068, 0.3123], ["O", "4a", 0.498, 0.4528, 0.885], ["O", "4a", 0.4988, 0.2544, 0.8238]], "relaxed_in": "r²SCAN", "starting_structure": "a measured one from the Crystallography Open Database"}, "ground_state": {"method": "r²SCAN", "program": "our DFT code", "energy_above_hull_meV_per_atom": 0, "magnetic_order": "none"}, "notes_on_the_results": {"notes": ["Charges from +1 to −3 were calculated, in a supercell of 60 atoms whose images lie 9.8 Å apart. There, at one mean-value k-point, away from Γ, VASP relaxed 16 defect structures with PBEsol, and then, with r²SCAN, the best at each charge that the defect held. A relaxation stops, often at its first step in the second functional, once it is predicted to gain under 4 meV more in the first or 8 meV in the second, and that gain is counted. One that runs out of steps may have up to 50 meV left. The size correction (after Kumagai and Oba) uses a static permittivity taken as 7 to 165 by axis. In our DFT code's perturbation theory with r²SCAN a polar vibration is too near zero in frequency to fix the permittivity, and that vibration is taken as real and very soft. Of two sites it is on the one that is lowest at a charge of +1, by 0.02 eV in PBEsol. Its other charges were started only there, and on another site its levels may differ.", "VASP then ran HSE06 on five of the defect's structures and on the perfect cell, with the atoms held. Those are the states that were stable in r²SCAN or might become so, and the hybrid hasn't tested any other charge. The valence-band top is the perfect cell's highest level, moved by r²SCAN's step from its k-point to the true top, and the gap of 4.2 eV is HSE06's by our DFT code. These values leave out spin–orbit coupling, which narrows the ground state's gap by 0.13 eV.", "As the Fermi level rises through the gap, the defect's charge goes from +1 to −3. (+1/−3) lies 2.74 eV above the valence-band top and 1.45 eV below the conduction-band bottom. It takes more than one electron at once (negative U), and there the charge 0 lies 0.05 eV higher, −1 lies 0.33 eV higher and −2 lies 0.35 eV higher.", "Counting from the valence-band top, the study from r²SCAN's energies, in the same gap, has (+1/−3) at 2.62 eV.", "At a charge of +1, it has 5 O at 1.83 to 2.04 Å, where Te had 5 O at 1.90 to 2.23 Å, and lies 0.3 Å off the site, and one O atom has moved 1.1 Å off its site. At a charge of −3, it has 5 O at 1.78 to 2.17 Å, where Te had 5 O at 1.90 to 2.23 Å, and lies 0.3 Å off the site, and 2 O atoms have moved 1.4 to 1.6 Å off their sites.", "At a charge of +1, HSE06 leaves a force of 1.2 eV/Å, net of any in the perfect cell, on an atom, so that state might gain up to some tenths of an eV by relaxing.", "HSE06 often makes so wide a gap too narrow, by a few tenths of an eV or, in the widest, by over 2 eV, so levels may lie further from one edge or both than is given, and one just inside the true gap may be missed.", "The remaining notes are on the crystal's structure and ground state.", "The crystal's structure is within 0.1 Å of space group Ima2.", "The crystal's relaxation began in space group P1 with 12 atoms in the primitive cell, and ended within 0.03 Å of the higher symmetry of space group Cc."]}, "run_times": {"this_property": ["Our DFT code, r²SCAN single point (12 atoms, 45 k-points): 9 s on 4 vCPUs (AMD EPYC).", "Our DFT code, r²SCAN single point (12 atoms, 210 k-points): 10 s on 16 vCPUs (AMD EPYC).", "Our DFT code, HSE06 single point with band energies (12 atoms, 45 k-points, bands at 6 k-points): 77 s on 16 vCPUs (AMD EPYC).", "Our DFT code, r²SCAN single point with band energies (12 atoms, 112 k-points, bands at 4 k-points): 23 s on 4 vCPUs (AMD EPYC).", "Our DFT code, r²SCAN DFPT Γ-point phonons, permittivity and Born charges with their ground state (12 atoms, 45 k-points, 256-point k-mesh for the density and further k-points of its own for the field's response): 62 s on 16 vCPUs (AMD EPYC).", "Our DFT code, r²SCAN DFPT Γ-point phonons with their ground state (12 atoms, 200 k-points): 77 s on 16 vCPUs (AMD EPYC).", "pydefect, finite-size charge corrections, 21 runs: 2 to 3 s each on 4 vCPUs (AMD EPYC), summing to 60 s.", "Its runs, timed or not, include those on the perfect crystal, and the semilocal search for the defect's structures."]}}